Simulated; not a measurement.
{"formula": "CoI2", "space_group": "P-3m1", "property": "relaxed structure and ground state", "method": {"name": "vdW-DF-cx", "program": "VASP 6.6.1", "in_general": "The crystal is relaxed with density functional theory in VASP, a plane-wave PAW code, using vdW-DF-cx, a nonlocal van der Waals functional, with spin. DFT starts from a learned potential's guess (PET-MAD or PET-OMat) where that lies near the starting structure, and from the starting structure too where the guess goes far. A few collinear magnetic orders are tried wherever a moment survives, and the relaxation keeps the starting symmetry unless such an order lowers it. All this is at 0 K, for perfectly ordered crystals, without zero-point energy, spin–orbit coupling or a Hubbard U. VASP gives the energies, forces and stresses, and our own optimiser moves the atoms and the cell, with the stress corrected for the finite cutoff.", "caveats": ["This functional's exchange is a GGA's, which makes a magnetic insulator's gap far too narrow, or closes it. In our test rev-vdW-DF2 gave NiCl₂ 1.0 eV, where HSE06 gave 4.2.", "The ground state's runs didn't search the filling of the open d or f shell, so a state of lower energy, perhaps with a gap, may have been missed."]}, "notes": ["This functional's exchange is a GGA's, which makes a magnetic insulator's gap far too narrow, or closes it. In our test rev-vdW-DF2 gave NiCl₂ 1.0 eV, where HSE06 gave 4.2."], "caution": "Some of these results are doubtful; see the notes after them.", "structure": {"cell": {"a": 3.82, "c": 6.173}, "sites": [["Co", "1a", 0, 0, 0], ["I", "2d", "1/3", "2/3", 0.2328]], "relaxed_in": "vdW-DF-cx", "starting_structure": "a calculated one from the Materials Project", "before_relaxation": {"space_group": "P-3m1", "cell": {"a": 3.892, "c": 6.634}, "sites": [["Co", "1a", 0, 0, 0], ["I", "2d", "1/3", "2/3", 0.2228]]}}, "values": {"volume_Å3_per_atom": 26.0, "density_g_per_cm3": 6.66, "formation_energy_eV_per_atom": -0.011, "band_gap_eV": 0.0, "magnetic_order": "ferromagnetic", "net_spin_moment_μB_per_formula_unit": 1.0, "largest_atomic_spin_moment_μB": 0.91}, "measured": ["Measured at an unlisted temperature: a = 3.960 Å and c = 6.650 Å (Wyckoff, Crystal Structures, volume 1, 1963; COD 9009100). The relaxed volume is 13.6% smaller. Only the cell is compared, since that entry's coordinates are uncertain."], "notes_on_the_results": {"notes": ["Relaxed CoI₂: space group P-3m1, 3 atoms in the primitive cell, 26.00 Å³ per atom, 6.66 g/cm³", "Neighbours: Co has 6 I at 2.63 Å [CoI₆ octahedron, angles 87 to 93°]. I has 3 Co at 2.63 Å. The shortest Co–Co distance is 3.82 Å.", "The strongest bonds, judged by their lengths, form layers, and the shortest contact between those is I–I at 3.97 Å.", "Formation energy: −0.011 eV per atom, from ferromagnetic hcp Co (space group P6_3/mmc) and solid I₂ (space group Cmce).", "Magnetism: undecided, since the lowest states are too close to rank with confidence. One has opposed spins and no net moment, and the results here are for another, which is ferromagnetic, with a net moment of 1.00 μB per formula unit (μ₀M = 0.149 T). The moments within atomic spheres, whose radii are about 0.4 of each atom's shortest bond and so grow with it, are Co 0.91 μB.", "No state is clearly lower than this one, of those found from 20 collinear starts. On the structure relaxed from parallel spins, rougher runs with fewer k-points give the states these energies in meV per Co, by the share of Co–Co pairs that are opposed: parallel, 0; 2/3 at 3.82 Å, all at 6.13 Å and 2/3 at 6.62 Å, +3.4; 2/3 at 3.82 Å, half at 6.13 Å and 2/3 at 6.62 Å, +9.2; 2/3 at 3.82 Å, none at 6.13 Å and 1/3 at 6.62 Å, +10.6. With each relaxed and with the full k-points, the best other state lies 0.5 meV per Co lower. That is within these runs' error, and here parallel spins are shown. The list leaves out further states, from +14.9 up.", "The Co ions lie on a symmetry axis with their d level partly filled. Uniform strains that split it led to no clearly lower state, but no run started from a Jahn–Teller distortion that alternates from ion to ion. So vdW-DF-cx could have missed a gap that needs such a distortion, or an order of the orbitals or charges.", "Band gap (vdW-DF-cx): none, so it is a metal. The density of states at the Fermi level, averaged over about 0.1 eV, is 0.79 per eV per atom. Its spin polarisation is 100%, in favour of the majority spin. It is a half-metal: the minority spin has a gap of 0.68 eV, with the Fermi level 0.27 eV above the gap's lower edge."]}, "run_times": {"this_calculation": ["VASP, vdW-DF-cx single point, 26 runs (light settings): from 14 s (3 atoms, 240 k-points, spin-polarised) to 3.7 min (12 atoms, 96 k-points, spin-polarised) on 16 vCPUs, summing to 26 min.", "The learned potential PET-OMat, finite-difference Hessian to precondition DFT's relaxation, 12 runs: from 7 s (3 atoms) to 14 s (12 atoms) on 4 vCPUs, summing to 2.2 min.", "VASP, vdW-DF-cx relaxation, 12 runs (spin-polarised): from 63 s (3 atoms, 288 k-points, 3 steps) to 56 min (12 atoms, 576 k-points, 3 steps) on 16 vCPUs, summing to 3.5 h.", "VASP, vdW-DF-cx single point with band energies (3 atoms, 2,304 k-points, bands at 257 k-points, spin-polarised): 92 s on 16 vCPUs (AMD EPYC).", "Together these used 64 vCPU-hours."]}}